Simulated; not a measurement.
{"material": "amorphous SiO₂/largely crystalline HfO₂ with an oxide layer of 75% Sc and 25% La", "family": "dipole layers between amorphous silica and largely crystalline hafnia", "design": {"dopant": "La", "codopant": "Sc", "share": 75}, "added_cations_1e14_per_cm2": {"La": 1.81, "Sc": 5.44}, "method": "Learned potentials made this structure. NEP89 quenched the two films, and PET-MAD relaxed them, and then, with every mass set to 25 u, melted the middle of the stack at 5000 K, held it at 3200 K for 4.5 ps, cooled it to 1400 K in 9 ps and then to 100 K, and relaxed it. r²SCAN at 500 eV (PAW, Γ point, dipole correction) then relaxed it for up to 12 steps, towards 0.12 eV/Å. Atoms tagged 0 stayed where the potentials put them, and those tagged 2 moved as one body. The undoped stacks' and crystalline oxides' values were calculated beforehand in the DFT code, with the same PAW files. A threshold shift is the vacuum step of a blank, which is the same stack with a layer of HfO₂, less this stack's.", "check_against_measurements": "This method missed its check: for six elements, differences between mean shifts were 0.32 V off, where 0.25 was allowed and predicting no change gives 0.44. That supports a large change's direction, and not its size. The other quantities are unchecked. Measured with Sc alone, in other stacks: −0.05 V for a whole film of its oxide, with fixed charge taken out (Adachi et al., ECS Transactions 11(4), 157, 2007).", "limits": "There is no silicon channel, gate metal or fixed charge, and the layer was put at the interface by hand. The potentials have no explicit long-range electrostatics. PET-MAD's energies favour large dipoles more than r²SCAN's do, so it probably exaggerates differences between layers. The slab's free faces can set its gap. The melt's height is fixed by an assumed volume for each oxide, which the added thickness mostly repeats.", "note": "This is one small glass. Its step scatters from glass to glass by 0.6 to 1.2 V, depending on the layer, so only the mean of many is a prediction. A state's shares are as the DFT code divides it among the atoms, and another division would give other shares.", "zero_of_the_shifts": "The blank only adds HfO₂ to HfO₂, which should shift nothing, yet its vacuum step lies 0.26 ± 0.05 V from that of the stack with no layer, for an unknown cause. So the zero of these shifts is unsure by about that much, and those from the blank were mostly more negative than the measured ones.", "threshold_shift_of_all_cells_V": {"mean": -0.344, "standard_error": 0.061, "cells": 128, "mean_from_the_stack_with_no_layer": -0.079}, "r2SCAN": {"vacuum_step_hafnia_less_silica_eV": -1.495, "slab_gap_eV": 4.085, "highest_filled_state_shares": {"Si": 0.0, "O": 0.91, "Hf": 0.01, "Sc": 0.04, "La": 0.04}, "lowest_empty_state_shares": {"Si": 0.0, "O": 0.44, "Hf": 0.37, "Sc": 0.11, "La": 0.08}, "threshold_shift_V": -0.526, "largest_force_left_eV_per_angstrom": 0.084, "dopants": {"La": {"effective_coordination_number": 5.24, "oxygen_bond_angstrom": 2.393, "share_of_its_oxygens_on_Si": 0.33, "share_of_its_oxygens_on_Hf": 0.58}, "Sc": {"effective_coordination_number": 4.51, "oxygen_bond_angstrom": 2.052, "share_of_its_oxygens_on_Si": 0.25, "share_of_its_oxygens_on_Hf": 0.6}}, "Si_O_Si_bridges": 45, "oxygens_on_one_Si": 6, "O_O_bonds": 0}, "structure_from_the_learned_potentials": {"cell_angstrom": [10.5, 10.5, 29.0], "elements": "Si O Si O Si O Si Si O O O Si O Si O O O Si O O O O Si O Si O O O O Si O O O O O O Si Si Si Si Si O O O O O Si O O O O O O O O O Si O O O Si Si O O O Si O Si O O Si Si O O Hf Hf O O Hf O Hf O O O O Hf Hf O Hf O Hf O O Hf O O O O O Hf O Hf O O O O Hf O O O O Hf O O Hf O O Hf Hf O O Hf O Hf Hf O Hf O O O Hf O O O Hf O O O O O O Hf Hf O Sc O O O O Sc Sc Sc Sc O O O O O La O Sc La O O", "tags": "01010000111111011111110110011001001011101000011110000010000101001101001012122112212112211222111221112121111122121111221112221212122122122212122211111111111111111111", "positions_angstrom": [[3.743, 9.258, 7.341], [3.775, 1.928, 11.194], [0.996, 9.025, 6.499], [2.634, 3.78, 9.727], [5.669, 6.847, 7.507], [3.729, 0.395, 7.554], [1.188, 6.043, 6.18], [9.689, 3.949, 5.948], [9.269, 9.026, 12.641], [1.677, 7.98, 12.7], [6.601, 3.061, 12.228], [8.744, 1.196, 9.405], [1.094, 7.39, 10.139], [1.527, 4.224, 10.798], [6.398, 7.084, 8.932], [10.096, 8.486, 16.091], [3.093, 2.258, 13.964], [6.15, 4.531, 11.724], [0.204, 4.675, 10.019], [8.81, 10.342, 10.307], [7.648, 0.605, 12.547], [1.08, 2.961, 11.668], [3.985, 4.706, 6.301], [10.232, 0.884, 12.288], [3.687, 1.399, 12.737], [5.349, 4.508, 5.376], [6.988, 3.467, 7.209], [9.136, 2.39, 10.456], [1.842, 6.675, 17.57], [10.188, 5.199, 8.614], [9.614, 4.097, 7.576], [10.021, 6.556, 12.175], [8.946, 6.193, 8.899], [3.477, 3.138, 6.54], [1.966, 5.528, 11.741], [4.702, 2.614, 8.621], [6.655, 1.722, 13.138], [8.711, 7.52, 12.387], [4.061, 3.074, 10.051], [4.295, 1.884, 7.237], [10.034, 2.45, 11.857], [2.595, 9.152, 6.192], [4.532, 5.652, 7.552], [8.241, 4.316, 5.243], [0.747, 9.041, 8.11], [4.895, 4.265, 10.728], [1.001, 6.887, 11.688], [7.964, 7.63, 10.947], [0.501, 4.48, 15.943], [8.18, 1.117, 6.205], [0.695, 7.567, 5.833], [9.844, 1.242, 8.214], [0.072, 10.287, 6.011], [0.232, 5.026, 5.362], [2.031, 9.66, 10.658], [2.716, 5.594, 5.776], [6.854, 4.629, 6.058], [5.634, 1.477, 6.425], [7.288, 1.22, 8.616], [5.201, 0.998, 13.173], [9.772, 1.103, 6.563], [8.98, 10.427, 11.931], [5.046, 8.304, 7.004], [3.22, 8.6, 8.734], [7.26, 5.198, 10.747], [7.636, 6.506, 9.838], [6.85, 6.189, 6.568], [1.729, 8.688, 9.378], [0.929, 5.877, 7.791], [10.278, 2.436, 5.765], [2.756, 9.078, 12.017], [7.044, 1.832, 7.12], [4.275, 1.153, 20.039], [3.08, 3.08, 21.744], [5.644, 1.29, 18.449], [1.831, 6.572, 23.33], [5.934, 4.827, 23.754], [1.55, 1.65, 16.152], [2.94, 10.053, 19.495], [0.685, 4.823, 23.757], [1.832, 3.074, 23.33], [7.226, 4.664, 19.535], [8.329, 3.074, 21.745], [7.111, 1.388, 19.896], [7.022, 9.976, 18.201], [9.743, 8.322, 22.226], [7.081, 3.075, 23.331], [4.496, 7.23, 14.949], [2.988, 3.198, 19.475], [0.687, 8.323, 23.751], [4.494, 8.326, 22.226], [5.608, 10.076, 21.941], [4.261, 5.098, 20.104], [5.554, 5.139, 18.585], [1.77, 9.9, 17.603], [0.686, 1.325, 23.753], [8.328, 6.578, 21.744], [4.86, 1.612, 16.508], [9.709, 9.899, 18.194], [5.752, 8.39, 17.854], [3.128, 4.828, 23.703], [8.502, 6.389, 19.675], [0.357, 6.571, 21.941], [4.847, 3.185, 18.669], [4.214, 8.406, 20.096], [2.514, 3.932, 17.486], [8.392, 10.225, 19.717], [9.16, 8.305, 20.121], [0.359, 3.075, 21.94], [3.078, 10.074, 21.743], [6.818, 8.17, 16.228], [9.744, 4.823, 22.227], [10.016, 3.044, 18.054], [7.203, 2.636, 17.672], [0.362, 1.118, 17.678], [1.894, 1.501, 19.16], [8.378, 1.328, 23.702], [1.83, 10.073, 23.328], [0.47, 8.216, 17.812], [9.641, 1.291, 20.023], [4.387, 9.982, 17.956], [9.744, 1.325, 22.227], [5.936, 1.325, 23.756], [7.08, 6.576, 23.329], [8.406, 2.987, 19.468], [3.128, 8.325, 23.701], [2.879, 6.752, 19.622], [3.128, 1.327, 23.696], [6.751, 7.01, 18.88], [8.375, 4.826, 23.699], [4.494, 4.826, 22.227], [9.619, 4.71, 20.096], [8.379, 8.325, 23.703], [8.328, 10.076, 21.745], [0.61, 4.835, 17.94], [5.608, 3.075, 21.942], [3.079, 6.575, 21.744], [5.937, 8.328, 23.753], [7.459, 4.725, 15.525], [0.355, 10.074, 21.941], [9.389, 0.929, 16.209], [4.496, 1.325, 22.225], [7.082, 10.075, 23.332], [5.607, 6.577, 21.939], [2.182, 3.502, 15.425], [5.141, 4.958, 16.588], [7.841, 7.06, 13.621], [2.918, 5.174, 14.596], [5.607, 5.46, 12.963], [6.585, 6.405, 14.909], [8.591, 9.623, 16.359], [6.108, 3.211, 16.071], [3.842, 6.456, 13.203], [1.645, 8.367, 19.67], [2.921, 10.43, 12.932], [7.03, 2.098, 14.649], [4.03, 8.116, 11.995], [1.789, 4.911, 19.671], [3.267, 0.228, 15.73], [9.379, 3.29, 13.022], [3.475, 6.096, 16.248], [9.165, 3.18, 15.244], [9.811, 6.478, 18.137], [4.32, 6.846, 18.069]]}, "structure_after_r2SCAN": {"cell_angstrom": [10.5, 10.5, 29.0], "elements": "Si O Si O Si O Si Si O O O Si O Si O O O Si O O O O Si O Si O O O O Si O O O O O O Si Si Si Si Si O O O O O Si O O O O O O O O O Si O O O Si Si O O O Si O Si O O Si Si O O Hf Hf O O Hf O Hf O O O O Hf Hf O Hf O Hf O O Hf O O O O O Hf O Hf O O O O Hf O O O O Hf O O Hf O O Hf Hf O O Hf O Hf Hf O Hf O O O Hf O O O Hf O O O O O O Hf Hf O Sc O O O O Sc Sc Sc Sc O O O O O La O Sc La O O", "tags": "01010000111111011111110110011001001011101000011110000010000101001101001012122112212112211222111221112121111122121111221112221212122122122212122211111111111111111111", "positions_angstrom": [[3.743, 9.258, 7.341], [3.744, 1.89, 11.07], [0.996, 9.025, 6.499], [2.596, 3.777, 9.65], [5.669, 6.847, 7.507], [3.729, 0.395, 7.554], [1.188, 6.043, 6.18], [9.689, 3.949, 5.948], [9.346, 9.022, 12.578], [1.699, 7.968, 12.654], [6.566, 2.981, 12.028], [8.741, 1.185, 9.388], [1.098, 7.384, 10.115], [1.518, 4.213, 10.753], [6.398, 7.084, 8.932], [10.145, 8.535, 15.785], [3.122, 2.292, 13.787], [6.142, 4.492, 11.639], [0.176, 4.665, 10.018], [8.857, 10.325, 10.266], [7.627, 0.524, 12.469], [1.09, 2.941, 11.619], [3.985, 4.706, 6.301], [10.198, 0.928, 12.291], [3.689, 1.378, 12.602], [5.349, 4.508, 5.376], [6.988, 3.467, 7.209], [9.123, 2.388, 10.415], [1.835, 6.741, 17.316], [10.188, 5.199, 8.614], [9.614, 4.097, 7.576], [10.039, 6.533, 12.151], [8.946, 6.193, 8.899], [3.477, 3.138, 6.54], [1.977, 5.518, 11.669], [4.702, 2.614, 8.621], [6.636, 1.677, 12.986], [8.751, 7.526, 12.35], [4.023, 3.096, 10.005], [4.295, 1.884, 7.237], [10.022, 2.48, 11.8], [2.595, 9.152, 6.192], [4.532, 5.652, 7.552], [8.241, 4.316, 5.243], [0.747, 9.041, 8.11], [4.804, 4.301, 10.728], [1.011, 6.871, 11.656], [7.969, 7.608, 10.931], [0.498, 4.584, 15.701], [8.18, 1.117, 6.205], [0.695, 7.567, 5.833], [9.844, 1.242, 8.214], [0.072, 10.287, 6.011], [0.232, 5.026, 5.362], [1.963, 9.686, 10.624], [2.716, 5.594, 5.776], [6.854, 4.629, 6.058], [5.634, 1.477, 6.425], [7.288, 1.22, 8.616], [5.19, 0.94, 13.031], [9.772, 1.103, 6.563], [9.004, 10.416, 11.886], [5.046, 8.304, 7.004], [3.22, 8.6, 8.734], [7.237, 5.155, 10.655], [7.636, 6.496, 9.819], [6.85, 6.189, 6.568], [1.723, 8.685, 9.362], [0.929, 5.877, 7.791], [10.278, 2.436, 5.765], [2.739, 9.077, 11.94], [7.044, 1.832, 7.12], [4.308, 1.233, 19.724], [3.128, 3.154, 21.408], [5.672, 1.342, 18.151], [1.879, 6.646, 22.995], [5.982, 4.9, 23.419], [1.466, 1.753, 15.898], [2.948, 10.13, 19.191], [0.733, 4.896, 23.421], [1.88, 3.148, 22.995], [7.256, 4.736, 19.229], [8.377, 3.147, 21.409], [7.141, 1.465, 19.612], [6.978, 10.042, 17.935], [9.791, 8.396, 21.891], [7.129, 3.148, 22.995], [4.45, 7.295, 14.722], [3.044, 3.281, 19.141], [0.735, 8.396, 23.415], [4.542, 8.4, 21.89], [5.656, 10.15, 21.605], [4.298, 5.165, 19.785], [5.592, 5.229, 18.28], [1.738, 9.972, 17.321], [0.734, 1.398, 23.418], [8.376, 6.651, 21.408], [4.868, 1.668, 16.251], [9.67, 9.917, 17.871], [5.716, 8.461, 17.588], [3.176, 4.901, 23.367], [8.512, 6.462, 19.35], [0.405, 6.644, 21.605], [4.898, 3.27, 18.342], [4.271, 8.483, 19.761], [2.559, 4.043, 17.176], [8.392, 10.285, 19.391], [9.217, 8.366, 19.791], [0.407, 3.148, 21.605], [3.126, 10.147, 21.407], [6.794, 8.236, 15.989], [9.792, 4.896, 21.892], [10.015, 3.111, 17.742], [7.231, 2.691, 17.383], [0.328, 1.156, 17.429], [1.941, 1.583, 18.833], [8.426, 1.402, 23.366], [1.878, 10.146, 22.992], [0.447, 8.275, 17.534], [9.68, 1.335, 19.652], [4.357, 10.054, 17.649], [9.792, 1.399, 21.891], [5.984, 1.398, 23.42], [7.128, 6.649, 22.994], [8.412, 3.056, 19.144], [3.176, 8.398, 23.365], [2.893, 6.818, 19.314], [3.176, 1.4, 23.36], [6.765, 7.078, 18.574], [8.423, 4.899, 23.363], [4.542, 4.899, 21.892], [9.66, 4.79, 19.749], [8.427, 8.399, 23.367], [8.376, 10.15, 21.41], [0.603, 4.913, 17.684], [5.656, 3.149, 21.606], [3.127, 6.649, 21.408], [5.985, 8.401, 23.418], [7.473, 4.756, 15.362], [0.403, 10.147, 21.605], [9.361, 0.953, 15.954], [4.544, 1.398, 21.889], [7.13, 10.148, 22.996], [5.655, 6.65, 21.604], [2.14, 3.566, 15.168], [5.175, 5.08, 16.283], [7.864, 7.122, 13.578], [2.941, 5.198, 14.336], [5.672, 5.42, 12.9], [6.547, 6.412, 14.773], [8.597, 9.635, 16.006], [6.071, 3.285, 15.814], [3.881, 6.454, 13.0], [1.682, 8.444, 19.382], [2.908, 10.423, 12.863], [7.013, 2.134, 14.465], [4.015, 8.14, 11.817], [1.823, 4.97, 19.384], [3.213, 0.312, 15.507], [9.355, 3.403, 12.883], [3.432, 6.14, 15.997], [9.157, 3.218, 15.11], [9.793, 6.538, 17.802], [4.316, 6.901, 17.778]]}, "run_times": ["melt and quench of 2 cells with the learned potential PET-MAD, 64 runs (164 atoms): 1,986 to 5,424 s each on 4 vCPUs (AMD EPYC, Intel Xeon).", "r²SCAN relaxation, 128 runs (164 atoms): 110 to 802 s each on 16 vCPUs (AMD EPYC, Intel Xeon).", "HSE06 single point, 4 runs (164 atoms): 373 to 626 s each on 16 vCPUs (AMD EPYC, Intel Xeon)."]}